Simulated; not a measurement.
{"material": "A free film of antipolar orthorhombic (Pbca) Hf0.5Zr0.5O2 with (100) faces, 3 layers of cations thick, at its crystal's own lattice, bare", "series": ["A free film of Hf0.5Zr0.5O2 with faces that come from the fluorite cube's {100}, 3 layers of cations thick, at its crystal's own lattice, bare. What changes is the phase and its face.", "A free film of antipolar orthorhombic (Pbca) Hf0.5Zr0.5O2 with (100) faces, at its crystal's own lattice, bare. What changes is the thickness.", "A free film of a compound in the phase antipolar orthorhombic (Pbca) with (100) faces, 3 layers of cations thick, at its crystal's own lattice, bare. What changes is the compound."], "method": "Plane-wave PAW DFT in VASP 6.6.1, with static nuclei and a 600 eV cutoff, on a neutral periodic film of Hf3Zr3O12 with 14 Å of vacuum and a dipole correction. It was cut from the crystal's r²SCAN+rVV10 structure (indexed on a cell of 10.023, 5.238 and 5.063 Å at 90.0°, 90.0° and 90.0°), with a face of 5.063 × 5.238 Å at 90.0°. Hf and Zr fill alternate planes, which cross the film. Energies are on a 2×2 k-mesh that is shifted off Γ. Levels are on a 2×2 one with Γ, which can miss a band's edge, and so are HSE06's energies, as differences from r²SCAN+rVV10's. One-shot HSE06 is HSE06's energy and levels on r²SCAN+rVV10's orbitals, without self-consistency. There is no vibrational energy, substrate or electrode. The learned potential PET-MAD, with an electrostatic term of ours, relaxed 379 arrangements of a face on 1 cut between the layers of cations, with the inside held, and then 45 whole films. It also relaxed 10 starts made from the forms that like films take at another thickness or strain, in a smaller cell or in a like compound, or from its own with Hf and Zr exchanged. With steps from PET-MAD, r²SCAN+rVV10 relaxed 5 structures, and this is the lowest that keeps the phase. The others ended +0.06, -0.72, -0.85 and -2.40 eV from it. One that only DFT keeps may have little or no barrier against leaving its phase. No larger cell was searched, and no other phase unless this film or a like one fell into it. Every atom was free, with no symmetry. The other functionals' values are single points on that structure and on its crystal's. By our own marks, a film keeps its phase if at most a twentieth of its middle layers' bonds break, as few are new, and as vectors they lie within 0.35 Å of the crystal's on average. A bond that moves by over 1.2 Å counts as broken.", "known_errors": ["r²SCAN+rVV10's bare surface energies, as means over Wulff shapes, against 17 measured on oxides, nearly all by calorimetry on powders: 28% off on average (our mark is 25%), and 7 are too large in size; the changes between them are 79% off (mark 50%), and 37 of 49 go the right way. This missed our marks. The measurements disagree too: monoclinic ZrO2 has 3.45 J/m² by its heat of solution (Radha et al., 2009), and 1.93 by that of adsorbing water (Drazin and Castro, 2015).", "r²SCAN+rVV10's shifts of the outer atoms, against 18 from diffraction on TiO2, Al2O3, MgO and ZnO: 64% off on average (our mark is 40%), and 12 are too large in size; 16 of 18 have the right sign. This missed our marks.", "The crystals' ionisation energies in HSE06, one-shot or self-consistent, against 9 from photoemission on oxides and GaN: 7% off on average (our mark is 10%), and 3 are too large in size; the changes between them are 71% off (mark 50%), and 24 of 27 go the right way. This missed our marks.", "A search with twice the effort, from another seed, found a lower form, by over 0.02 J/m², in 0 of 40 bare films that keep their phase. The largest gain was 0.00 J/m², or 0% of their mean surface energy.", "The records give the forms so found, but a film with no such start may have missed as much.", "In PBEsol, Quantum ESPRESSO's energies for each area differ from VASP's by 1.1% on average, in 82 of our bare films.", "On average over the 306 of our bare Hf0.5Zr0.5O2 films that had both, one-shot HSE06 differs from self-consistent HSE06 by 0.2% in the energy for each area, +0.05 eV (+0.6%) in the ionisation energy and +0.13 eV (+2.4%) in the gap."], "doubts": ["Some of these results are doubtful; see the notes after them."], "thickness_at_the_crystal's_density_nm": 0.75, "r²SCAN+rVV10_phase": "Of the 28 bonds that its middle has as cut, it has broken 0, and it has made 0 new. As vectors they lie 0.27 Å from the crystal's. The coordination there is 6.7. So it keeps its phase. It is only metastable, as another film that was found lies 2.40 eV a cell (401 meV per cation) lower in r²SCAN+rVV10, at the same lattice. Of the 28 bonds that that one's middle has as cut, it has broken 11, and it has made 3 new. As vectors they lie 0.90 Å from the crystal's. The coordination there is 5.6. So it has left its phase, as it was cut. Of the compound's crystals that we calculated, each turned and strained to fit, the nearest to its middle is tetragonal (P4₂/nmc), with the atoms a root-mean-square 0.27 Å off, and the next is non-polar orthorhombic (Pbcn), at 0.44 Å. That is no close fit.", "energies": {"about": "The film's energy over that of its crystal, for the area of its two faces, so it's their mean.", "surface_energy_J_per_m2": {"r²SCAN+rVV10": 2.511, "r²SCAN": 2.255, "PBEsol": 2.11, "LDA": 2.364, "one-shot HSE06": 2.113, "HSE06": 2.107, "spread_as_percent_of_the_main_value": 16}, "the_compound's_usual_phase": "monoclinic (P2₁/c)", "the_film's_energy_over_that_phase's_crystal_meV_per_cation": {"r²SCAN+rVV10": 1407.5, "r²SCAN": 1285.3, "PBEsol": 1205.2, "LDA": 1331.5, "one-shot HSE06": 1220.7, "HSE06": 1218.3}, "its_own_crystal's_part_of_that_meV_per_cation": {"r²SCAN+rVV10": 21.6, "r²SCAN": 40.9, "PBEsol": 40.9, "LDA": 26.8, "one-shot HSE06": 54.8, "HSE06": 55.4}}, "r²SCAN+rVV10_stress": {"about": "The film's stress beyond its crystal's, as the mean of its two faces. It's positive where a face would shrink, and x is along the cell's first axis.", "surface_stress_N_per_m": {"xx": -0.84, "yy": -0.85, "xy": 0.45}}, "levels_eV": {"the_top's_vacuum_over_the_bottom's": {"r²SCAN+rVV10": -0.22, "r²SCAN": -0.22, "PBEsol": -0.2, "LDA": -0.2, "HSE06": -0.23}, "about_the_edges": "Against the vacuum beside each face. The film's own edges are its last filled and first empty levels, wherever in the film they lie. The crystal's edges are those of the bulk, placed by the mean potential at the middle layers' cations, so they leave out surface states and confinement.", "the_film's_own_edges": {"r²SCAN+rVV10": {"top": {"ionisation_energy": 7.13, "electron_affinity": 3.23}, "bottom": {"ionisation_energy": 7.34, "electron_affinity": 3.44}, "gap": 3.9}, "one-shot HSE06": {"top": {"ionisation_energy": 7.89, "electron_affinity": 2.81}, "bottom": {"ionisation_energy": 8.1, "electron_affinity": 3.02}, "gap": 5.08}, "HSE06": {"top": {"ionisation_energy": 7.85, "electron_affinity": 2.89}, "bottom": {"ionisation_energy": 8.08, "electron_affinity": 3.12}, "gap": 4.96}}, "the_crystal's_edges": {"r²SCAN+rVV10": {"top": {"ionisation_energy": 7.73, "electron_affinity": 3.25}, "bottom": {"ionisation_energy": 7.94, "electron_affinity": 3.46}, "gap": 4.48}, "one-shot HSE06": {"top": {"ionisation_energy": 8.49, "electron_affinity": 2.78}, "bottom": {"ionisation_energy": 8.7, "electron_affinity": 2.99}, "gap": 5.71}, "HSE06": {"top": {"ionisation_energy": 8.48, "electron_affinity": 2.87}, "bottom": {"ionisation_energy": 8.71, "electron_affinity": 3.1}, "gap": 5.62}}}, "r²SCAN+rVV10_structure": {"about": "Coordinations are Hoppe's effective ones, with their weighted bond lengths. An anion's charge is Bader's, with its hydrogens'. A face's anions are those down to 1.2 Å under its outer layer of cations.", "space_group_within_0.05_A": "P1", "its_cut_leaves_two_like_faces": false, "the_crystal": {"coordination": 6.9, "bond_A": 2.141, "bader_charge_e": 2.67, "anions": ["8 O on 3 cations at 2.11 Å, -1.33 e", "8 O on 4 cations at 2.18 Å, -1.34 e"]}, "layers_of_cations_from_the_top": {"coordination": [5.3, 6.7, 4.3], "bond_A": [2.076, 2.133, 2.007], "bader_charge_e": [2.57, 2.65, 2.55]}, "spacings_between_them_A": [2.3, 2.672], "their_changes_from_the_crystal's_percent": [-0.5, -1.0], "each_face's_anions_and_any_foreign_ones_inside": {"top": ["2 O on 2 cations at 1.98 Å, -1.23 e", "2 O on 4 cations at 2.23 Å, -1.37 e"], "bottom": ["2 O on 2 cations at 1.96 Å, -1.21 e", "1 O on 3 cations at 2.20 Å, -1.36 e"]}, "cell_A": [[5.063, 0.0, 0.0], [0.0, 5.238, 0.0], [0.0, 0.0, 21.2]], "fractional_positions": {"O": "0.5886 0.3540 0.6697; 0.0964 0.1558 0.6642; 0.5071 0.7718 0.5825; 0.0048 0.7258 0.5787; 0.4932 0.2531 0.5556; 0.9908 0.2524 0.5506; 0.4043 0.6536 0.4668; 0.9053 0.8632 0.4607; 0.3794 0.1631 0.4436; 0.8813 0.3810 0.4171; 0.3650 0.7889 0.3461; 0.4869 0.2831 0.3303", "Zr": "0.7577 0.0746 0.6226; 0.7627 0.5427 0.5057; 0.6300 0.0160 0.3836", "Hf": "0.2700 0.4436 0.6186; 0.2427 0.9564 0.5186; 0.2547 0.4738 0.3886"}}, "notes_on_the_results": {"doubts": ["Any faces with which it leaves its phase are passed over, so its faces needn't be those that it has at other thicknesses.", "No barrier towards the lower film was calculated, so this one may only rest on a shoulder on the way there."]}, "run_times": ["a crystal's r²SCAN+rVV10 relaxation in VASP, with steps from PET-MAD, 5 runs (12 to 24 atoms): 246 to 776 s each on 16 vCPUs (AMD EPYC, Intel Xeon).", "a search of the faces with the learned potential PET-MAD, 2 runs (18 atoms): 168 to 291 s each on 16 vCPUs (AMD EPYC, Intel Xeon).", "a film's r²SCAN+rVV10 relaxation in VASP, with steps from PET-MAD, 5 runs (18 atoms): 273 to 962 s each on 8 vCPUs (AMD EPYC, Intel Xeon).", "relaxations with the learned potential PET-MAD, 3 runs (18 atoms): 35 to 43 s each on 8 vCPUs (AMD EPYC, Intel Xeon).", "a film's single points in VASP, in r²SCAN+rVV10, r²SCAN, PBEsol and the LDA, with Bader's charges by critic2 (18 atoms): 310 s on 8 vCPUs (AMD EPYC).", "a film's one-shot HSE06 single point in VASP, after one in r²SCAN+rVV10 (18 atoms): 158 s on 16 vCPUs (AMD EPYC).", "a film's HSE06 single point in VASP, after one in r²SCAN+rVV10 (18 atoms): 629 s on 16 vCPUs (AMD EPYC).", "a crystal's single points in VASP, in r²SCAN+rVV10, r²SCAN, PBEsol and the LDA, with Bader's charges by critic2 (24 atoms): 262 s on 8 vCPUs (Intel Xeon).", "a crystal's one-shot HSE06 single point in VASP, after one in r²SCAN+rVV10, 2 runs (24 atoms): 183 to 281 s each on 16 vCPUs (AMD EPYC, Intel Xeon).", "a crystal's HSE06 single point in VASP, after one in r²SCAN+rVV10, 3 runs (12 to 24 atoms): 929 to 4,930 s each on 32 vCPUs (AMD EPYC).", "a crystal's single points in VASP, in r²SCAN+rVV10, r²SCAN, PBEsol and the LDA, with Bader's charges by critic2, 2 runs (12 to 24 atoms): 322 to 505 s each on 16 vCPUs (AMD EPYC).", "a crystal's one-shot HSE06 single point in VASP, after one in r²SCAN+rVV10 (12 atoms): 210 s on 8 vCPUs (AMD EPYC)."]}